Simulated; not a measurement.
{"formula": "Cs5NaCl6", "space_group": "C2/m", "property": "effective masses", "method": {"name": "r²SCAN+rVV10 without spin–orbit coupling or phonons, as the bare bands' conductivity masses, averaged over each edge's carriers at 300 K", "program": "The DFT code and BoltzTraP2 26.3.1", "known_error": "We have no test on bands as narrow as its holes', whose masses depend strongly on the functional, and whose real carriers often hop as small polarons, while in our tests the electrons' masses of 12 semiconductors were 8% off HSE06's."}, "notes": ["A carrier's mass is the harmonic mean over directions.", "The distance to the next band is the least at one k-point, among the states within 0.1 eV of the edge.", "Coordinates of k are in the reciprocal axes of the conventional cell.", "The remaining notes are on the crystal's structure and ground state.", "The gap of a halide in r²SCAN+rVV10 is typically 25 to 35% too narrow, by our tests."], "caution": "Some of these results are doubtful; see the notes after them.", "structure": {"cell": {"a": 8.273, "b": 14.195, "c": 8.169, "beta": 109.69}, "sites": [["Cs", "2a", 0, 0, 0], ["Cs", "4g", 0, 0.324, 0], ["Cs", "4h", 0, 0.1639, 0.5], ["Na", "2d", 0, 0.5, 0.5], ["Cl", "4i", 0.2819, 0, 0.7379], ["Cl", "8j", 0.2219, 0.3517, 0.7247]], "relaxed_in": "r²SCAN+rVV10", "starting_structure": "a calculated one from the Alexandria database"}, "values": {"electron_mass_mₑ": 0.45, "electron_masses_by_direction_mₑ": {"at 9° from [101]": 0.43, "at 8° from [10−1]": 0.45, "along b": 0.47}, "electron_density_of_states_mass_mₑ": 0.44, "effective_density_of_conduction_states_at_300_K_per_cm3": 7.4e+18, "conduction_bottom_at": "Γ", "distance_to_the_next_conduction_band_eV": 1.03, "hole_mass_mₑ": 6.1, "hole_masses_by_direction_mₑ": {"along a": 5.0, "normal to the ab plane": 6.2, "along b": 7.9}, "hole_density_of_states_mass_mₑ": 17, "effective_density_of_valence_states_at_300_K_per_cm3": 1.7e+21, "valence_top_at": "zone-boundary point k = (0, 1, 0)", "distance_to_the_next_valence_band_eV": 0.0}, "ground_state": {"method": "r²SCAN+rVV10", "program": "dft", "energy_above_hull_meV_per_atom": 73, "magnetic_order": "none"}, "notes_on_the_results": {"notes": ["A check of the slopes at some points suggests that the interpolation makes the holes about 9% too heavy."]}, "run_times": {"this_property": ["r²SCAN+rVV10 single point with band energies, 5 runs (12 atoms, 3×3×3 k-mesh): from 11 s (bands at 39 k-points) to 21 s (bands at 320 k-points) on 16 vCPUs (Intel Xeon), summing to 88 s.", "BoltzTraP2, band interpolation and Boltzmann transport (12 atoms, 15 bands, 546 irreducible k-points): 8 s on 4 vCPUs (AMD EPYC).", "Together these used 24 vCPU-minutes."]}}